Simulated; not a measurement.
{"formula": "CoInSn", "space_group": "Fddd", "property": "relaxed structure and formation energy", "method": {"name": "r²SCAN", "program": "dft", "known_error": "On magnetic metals in our tests, it missed measured formation enthalpies by 0.08 eV per atom and volumes by 2% on average."}, "notes": ["A learned potential took the relaxation's first steps, and DFT finished it. No distortion of lower symmetry was looked for, except any that an order of spins or orbitals brings, so the crystal may be unstable against one.", "The values with spin–orbit coupling rest on a further run, with no atom moved and the spins started along c. All the others leave it out.", "The hull is built from a list of measured and predicted phases of these elements, in the same method. Most of those were relaxed by a learned potential and then loosely by DFT, which in a few left the potential's cell as it was.", "In our tests the cohesive energies of 22 transition metals missed by 0.4 eV per atom on average, and a compound carries its elements' errors in proportion.", "The states at the Fermi level are averaged over about 0.1 eV.", "Our list of phases has no other structure of this formula, so none was compared.", "r²SCAN puts the magnetic metals Cr, Fe and Co too low in energy beside many of their compounds, so one that has been made can seem unstable, most of all where that element is among its competing phases. In our tests, the formation energies of CoSb, Co₂P, Zr₂Co, HfCo₂, FeGe, FeSi and Cr₃Si lay about 0.1 to 0.2 eV per atom above measured ones, but those of Pt's alloys with Cr or Fe (CrPt₃, FePt, FePt₃ and Fe₃Pt) lay about as far below. r²SCAN puts grey tin, the reference for Sn, about 0.1 eV per atom too far below white tin, the metal (against the real difference in Mehl et al., arXiv:2010.07168). So a metal's formation energy can be about 0.1 eV too high for each Sn atom, as our fit to measured intermetallics also finds, with a wide scatter. That changes its energy above the hull only where elemental Sn is a competing phase."], "caution": "Some of these results are doubtful; see the notes after them.", "structure": {"origin_choice": 2, "cell": {"a": 5.164, "b": 9.57, "c": 17.765}, "sites": [["Co", "16g", 0.125, 0.125, 0.2527], ["In", "16f", 0.125, 0.2836, 0.125], ["Sn", "16g", 0.125, 0.125, 0.54]], "relaxed_in": "r²SCAN", "before_relaxation": {"source": "a calculated one from the Alexandria database", "space_group": "Fddd", "origin_choice": 2, "cell": {"a": 5.194, "b": 9.588, "c": 17.867}, "sites": [["Co", "16g", 0.125, 0.125, 0.2527], ["In", "16f", 0.125, 0.2845, 0.125], ["Sn", "16g", 0.125, 0.125, 0.5401]]}}, "values": {"formation_energy_eV_per_atom": 0.087, "energy_above_hull_meV_per_atom": 92, "cohesive_energy_eV_per_atom": 3.37, "band_gap_eV": 0.0, "states_at_fermi_level_per_eV_per_atom": 0.5, "unenhanced_sommerfeld_coefficient_mJ_per_K2_per_mol_of_atoms": 1.19, "density_g_per_cm3": 8.85, "volume_Å3_per_atom": 18.29, "magnetic_order": "antiferromagnetic", "kind_of_order_is_decided_in_this_method": true, "net_moment_μB_per_formula_unit": 0.0, "formation_energy_with_spin_orbit_eV_per_atom": 0.087, "band_gap_with_spin_orbit_eV": 0.0, "states_at_fermi_level_with_spin_orbit_per_eV_per_atom": 0.51, "dimensions_of_bonding": 3, "is_polar": false, "nearest_neighbours_Å": {"Co–In": 2.67, "Co–Sn": 2.69}, "neighbours": {"Co": "4 In (2 at 2.67 and 2 at 2.73 Å), 4 Sn (2 at 2.69 and 2 at 2.80 Å) and 2 Co at 2.72 Å", "In": "4 Co (2 at 2.67 and 2 at 2.73 Å), 3 In (1 at 3.04 and 2 at 3.12 Å) and 6 Sn (2 at 3.32 and 4 at 3.35 Å)", "Sn": "4 Co (2 at 2.69 and 2 at 2.80 Å), 3 Sn (1 at 3.02 and 2 at 3.07 Å) and 6 In (2 at 3.32 and 4 at 3.35 Å)"}, "lowest_mixture_of_other_formulas": [{"formula": "CoIn3", "space_group": "P4_2/mnm", "share_of_atoms": 0.444, "formation_energy_eV_per_atom": -0.011, "structure_is_from": "the Materials Project"}, {"formula": "Sn", "share_of_atoms": 0.333}, {"formula": "Co", "share_of_atoms": 0.222}], "energy_above_that_mixture_meV_per_atom": 92}, "notes_on_the_results": {"notes": ["The formation energy is relative to ferromagnetic fcc Co (lower in r²SCAN than its usual form), tetragonal In and grey Sn.", "DFT often gives a metal weak moments that the real one lacks, so this one's may not be real."]}, "run_times": {"relaxation_and_ground_state": ["The learned potential PET-OMat, first guess at the structure, which DFT may not use (12 atoms): 7 s on 4 vCPUs (AMD EPYC).", "r²SCAN single point, 5 runs (12 atoms): from 16 s (160 k-points, light settings) to 74 s (160 k-points, spin-polarised, light settings) on 4 vCPUs (Intel Xeon), summing to 4.5 min.", "r²SCAN single point, 9 runs: from 12 s (12 atoms, 480 k-points) to 2.5 min (24 atoms, 80 k-points, spin-polarised, light settings) on 16 vCPUs (Intel Xeon), summing to 13 min.", "r²SCAN relaxation, 3 runs (12 atoms, 192 k-points, spin-polarised): from 1.8 min to 7.8 min (both of those: 6 steps) on 16 vCPUs (Intel Xeon), summing to 15 min.", "r²SCAN relaxation, with its SCF unconverged (12 atoms, 192 k-points, spin-polarised): 82 s on 16 vCPUs (Intel Xeon).", "r²SCAN single point with band energies (12 atoms, 480 k-points, bands at 229 k-points, spin-polarised): 4.2 min on 16 vCPUs (Intel Xeon).", "r²SCAN single point with density of states (12 atoms, 96 k-points, 768-point k-mesh for the density of states, spin-polarised): 51 s on 16 vCPUs (Intel Xeon).", "r²SCAN+SOC single point with density of states (12 atoms, 96 k-points, 768-point k-mesh for the density of states): 8.9 min on 16 vCPUs (Intel Xeon).", "Together these used 12 vCPU-hours."]}}